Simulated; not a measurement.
{"material": "amorphous B₃₈Si₃₇Al₂₅ oxynitride with 36% N", "family": "silicate glasses and oxynitrides", "design": {"base": "Al", "second": "Si", "second_percent": 37, "third": "B", "third_percent": 38, "fourth": null, "fourth_percent": 0, "nitrogen": 36}, "nominal_atomic_percent": {"Al": 10.3, "B": 15.65, "N": 21.17, "O": 37.64, "Si": 15.24}, "method": "One cell of this glass, which learned potentials quenched from the melt and DFT then relaxed. One cell's values scatter about the glass's. Springs kept the hot anions from pairing. So fast a quench leaves more disorder than a real glass has, and the composition may really crystallise or unmix. VASP then calculated the cells in r²SCAN+rVV10 at one k-point, without spin. A cell counts as relaxed if no force is over 0.15 eV/Å. A learned potential proposes how the ions follow a strain or a field, and directions in which it slides are pinned. That can leave one cell's modulus a fifth too high. The moduli are Voigt's averages, an upper bound. Neighbours are counted within 1.32 times the cation's usual distance to its three nearest anions, and their means are over the cations. The mean bond length averages each kind of bond's median. The formation energy is from the elements' crystals and molecules, whose runs had their own cutoff and k-meshes, with no correction. The electrons' responses are plain r²SCAN's. The spectrum is of independent electrons on a finer mesh, with the empty bands raised by HSE06's shift. Tauc's line is fitted where α is 30,000 to 200,000 per cm, and no gap is given where it ends well below the cells' lowest transitions. The index is at 633 nm, from ε∞ in a finite field, with that spectrum's dispersion.", "check_against_measurements": {"summary": "Against measurements on dense films and bulk glasses of oxides and oxynitrides, this method's mean error, and its root-mean-square error in a change, were: density 1% low and 5% (45 cases); Young's modulus 18% low and 21% (29 cases); index 1% high and 3% (34 cases); dielectric constant κ 3% low and 37% (76 cases); Tauc gap 13% low and 23% (31 cases, and 1 with no value). Over amorphous materials of all sorts, they were 1% high and 2% for 50 bond lengths, and 1% high and 13% for 53 coordination numbers. No formation energy or thermal conductivity was compared.", "properties": {"density": {"bar": "met", "least_change_taken_as_resolved": "12%"}, "Young's modulus": {"bar": "missed, with an error in a change of 21% (23% among films), against a bar of 11% and 64% for predicting no change", "least_change_taken_as_resolved": "26%"}, "refractive index": {"bar": "missed, with an error in a change of 4.1% among films, against a bar of 3.5% and 19% for predicting no change", "least_change_taken_as_resolved": "7%"}, "dielectric constant κ": {"bar": "missed, with an error in a change of 37% (45% among films), against a bar of 15% and 90% for predicting no change", "least_change_taken_as_resolved": "45%"}, "Tauc gap": {"bar": "missed, with an error in a change of 23%, against a bar of 9% and 39% for predicting no change", "least_change_taken_as_resolved": "26%"}, "mean bond length": {"bar": "missed, with an error in a change of 2.7% among films, against a bar of 2% and 22% for predicting no change", "least_change_taken_as_resolved": "4%"}, "mean coordination number": {"bar": "missed, with an error in a change of 13% (15% among films), against a bar of 10% and 69% for predicting no change", "least_change_taken_as_resolved": "17%"}}}, "caution": "Some of these results are doubtful; see the notes after them.", "atoms_in_the_cell": {"Al": 11, "B": 16, "N": 21, "O": 39, "Si": 15}, "density_g_per_cm3": 2.627, "youngs_modulus_gpa": 123.655, "mean_coordination": 3.667, "mean_bond_length_angstrom": 1.652, "formation_energy_ev_per_atom": -2.191, "static_dielectric_constant": 5.954, "refractive_index": 1.719, "tauc_gap_ev": 5.506, "bulk_modulus_gpa": 76.205, "shear_modulus_gpa": 50.284, "electronic_dielectric_constant": 2.899, "hse06_gap_between_levels_at_gamma_ev": 4.99, "failures": [], "structure_from_the_learned_potential": {"cubic_cell_side_angstrom": 10.478, "positions_angstrom": {"Al": [[0.008, 4.896, 3.844], [1.065, 3.054, 8.427], [0.011, 2.032, 0.708], [9.601, 6.027, 0.589], [3.545, 9.397, 6.644], [9.411, 4.463, 6.563], [0.32, 10.113, 6.528], [1.553, 6.855, 2.212], [4.475, 6.993, 3.441], [2.867, 9.063, 3.374], [5.2, 9.799, 4.423]], "B": [[3.578, 2.285, 9.054], [2.449, 3.707, 4.784], [9.964, 0.262, 2.431], [7.118, 0.679, 9.571], [1.176, 9.682, 1.082], [10.261, 0.729, 8.868], [7.99, 3.509, 4.357], [6.444, 1.589, 3.955], [2.469, 1.283, 7.107], [7.903, 5.132, 9.163], [7.478, 2.503, 7.995], [6.118, 5.116, 7.403], [10.357, 5.483, 8.617], [4.106, 4.965, 5.922], [5.976, 7.6, 1.172], [1.955, 5.058, 7.055]], "N": [[7.261, 8.049, 1.76], [9.408, 3.566, 4.789], [0.563, 4.68, 7.545], [5.243, 1.137, 3.735], [0.426, 0.354, 1.359], [4.69, 5.588, 4.786], [1.643, 4.136, 3.679], [7.496, 2.086, 9.418], [6.976, 5.856, 6.463], [3.643, 2.882, 2.07], [9.597, 7.971, 0.134], [8.247, 4.764, 0.011], [2.683, 4.526, 5.97], [7.646, 2.109, 4.277], [8.914, 5.804, 8.235], [3.722, 1.488, 7.828], [6.057, 0.053, 8.767], [10.44, 1.936, 9.351], [7.713, 10.005, 10.265], [10.22, 9.96, 8.35], [5.053, 6.615, 1.701]], "O": [[1.444, 2.126, 7.009], [10.436, 5.956, 2.278], [2.676, 5.926, 7.808], [7.064, 7.939, 8.295], [8.886, 2.445, 1.293], [10.097, 1.12, 3.477], [4.534, 2.071, 10.02], [8.834, 7.921, 6.47], [5.069, 10.336, 6.304], [2.567, 3.138, 9.265], [5.68, 8.11, 10.386], [2.129, 10.474, 6.649], [4.473, 4.562, 0.066], [10.14, 6.006, 5.241], [8.921, 9.865, 2.298], [6.943, 9.536, 4.298], [1.522, 9.347, 10.276], [2.771, 0.37, 3.223], [3.617, 8.916, 5.032], [6.428, 2.082, 7.175], [3.149, 6.948, 10.145], [9.66, 0.852, 5.98], [1.507, 8.702, 2.056], [7.215, 4.571, 4.095], [6.474, 7.095, 4.027], [0.322, 5.498, 9.868], [3.559, 8.387, 8.003], [1.017, 3.331, 1.189], [1.012, 7.646, 8.512], [8.444, 3.263, 7.421], [2.663, 7.186, 3.481], [6.324, 3.028, 1.205], [8.985, 7.818, 3.865], [0.499, 8.723, 5.441], [3.201, 2.558, 4.686], [4.636, 8.821, 2.98], [2.552, 5.438, 1.532], [4.901, 4.646, 7.052], [6.612, 4.948, 8.677]], "Si": [[6.357, 5.728, 4.871], [9.821, 7.639, 5.221], [8.447, 9.017, 0.944], [7.48, 8.289, 3.448], [2.201, 3.849, 2.091], [5.327, 0.922, 7.519], [7.755, 3.109, 0.373], [3.654, 1.696, 3.359], [2.621, 7.276, 8.655], [6.541, 9.028, 9.378], [4.766, 3.122, 0.758], [0.236, 8.708, 9.472], [9.312, 1.74, 4.723], [3.936, 5.942, 0.662], [7.937, 6.974, 7.375]]}}, "structure_relaxed_by_dft": {"cubic_cell_side_angstrom": 10.457, "positions_angstrom": {"Al": [[0.01, 4.88, 3.845], [1.056, 3.048, 8.41], [0.004, 2.026, 0.703], [9.573, 6.023, 0.601], [3.544, 9.369, 6.617], [9.425, 4.457, 6.56], [0.327, 10.088, 6.499], [1.545, 6.839, 2.208], [4.471, 6.985, 3.449], [2.861, 9.034, 3.365], [5.193, 9.777, 4.402]], "B": [[3.569, 2.285, 9.02], [2.442, 3.69, 4.782], [9.964, 0.255, 2.433], [7.111, 0.695, 9.544], [1.182, 9.661, 1.061], [10.227, 0.73, 8.83], [7.984, 3.511, 4.36], [6.445, 1.567, 3.916], [2.463, 1.291, 7.062], [7.887, 5.129, 9.161], [7.462, 2.522, 7.974], [6.094, 5.1, 7.399], [10.351, 5.496, 8.616], [4.092, 4.937, 5.908], [5.946, 7.601, 1.178], [1.968, 5.05, 7.053]], "N": [[7.245, 8.035, 1.758], [9.407, 3.547, 4.784], [0.579, 4.686, 7.548], [5.239, 1.127, 3.686], [0.43, 0.346, 1.351], [4.679, 5.553, 4.769], [1.635, 4.105, 3.679], [7.478, 2.102, 9.395], [6.919, 5.888, 6.475], [3.633, 2.865, 2.063], [9.583, 7.959, 0.129], [8.228, 4.765, 0.03], [2.671, 4.515, 5.96], [7.633, 2.11, 4.27], [8.902, 5.799, 8.23], [3.709, 1.495, 7.789], [6.057, 0.065, 8.72], [10.403, 1.935, 9.326], [7.69, 10.003, 10.26], [10.195, 9.935, 8.315], [5.042, 6.604, 1.703]], "O": [[1.424, 2.124, 6.98], [10.412, 5.937, 2.285], [2.709, 5.92, 7.791], [7.055, 7.926, 8.315], [8.864, 2.431, 1.307], [10.099, 1.117, 3.477], [4.525, 2.057, 9.991], [8.809, 7.914, 6.466], [5.049, 10.333, 6.257], [2.557, 3.135, 9.24], [5.635, 8.138, 10.384], [2.134, 10.452, 6.59], [4.464, 4.549, 0.07], [10.107, 5.979, 5.254], [8.916, 9.833, 2.309], [6.944, 9.547, 4.284], [1.526, 9.324, 10.23], [2.755, 0.355, 3.26], [3.657, 8.826, 5.022], [6.411, 2.096, 7.148], [3.122, 6.927, 10.138], [9.623, 0.828, 5.969], [1.514, 8.676, 2.036], [7.236, 4.599, 4.102], [6.431, 7.112, 4.039], [0.328, 5.504, 9.874], [3.56, 8.392, 8.002], [1.005, 3.323, 1.181], [1.011, 7.619, 8.468], [8.43, 3.276, 7.39], [2.661, 7.166, 3.475], [6.309, 3.008, 1.217], [8.954, 7.776, 3.867], [0.509, 8.692, 5.417], [3.209, 2.544, 4.69], [4.627, 8.822, 2.947], [2.547, 5.417, 1.543], [4.888, 4.605, 7.036], [6.598, 4.912, 8.67]], "Si": [[6.34, 5.728, 4.876], [9.796, 7.615, 5.222], [8.435, 9.004, 0.941], [7.466, 8.283, 3.44], [2.189, 3.828, 2.09], [5.315, 0.934, 7.482], [7.739, 3.108, 0.38], [3.649, 1.685, 3.357], [2.624, 7.265, 8.64], [6.513, 9.034, 9.368], [4.755, 3.104, 0.755], [0.231, 8.687, 9.43], [9.294, 1.733, 4.715], [3.926, 5.927, 0.669], [7.919, 6.965, 7.382]]}}, "notes_on_the_results": {"known_limit": "Over the 6 cells of amorphous B₃₈Si₃₇Al₂₅ oxynitride with 36% N, 6 of the 94 B atoms have only two neighbours. The learned potential's fast quench often leaves such atoms, so boron's coordination here, and the properties that depend on it, needn't be a real glass's."}, "run_times": ["melt and quench on the learned potential PET-MAD-S 1.6 (with VASP's single points, to correct its pressure), 6 runs (97 to 102 atoms): 5,104 to 5,882 s each on 4 vCPUs (AMD EPYC).", "r²SCAN+rVV10 relaxation in VASP, 6 runs (97 to 102 atoms): 255 to 759 s each on 16 vCPUs (AMD EPYC).", "r²SCAN response to a field in VASP, 4 runs (97 to 102 atoms): 731 to 1,275 s each on 16 vCPUs (AMD EPYC, Intel Xeon).", "r²SCAN+rVV10 force constants in VASP, 4 runs (97 to 102 atoms): 317 to 476 s each on 16 vCPUs (AMD EPYC, Intel Xeon).", "r²SCAN+rVV10 elastic constants in VASP, 6 runs (97 to 102 atoms): 609 to 810 s each on 16 vCPUs (AMD EPYC, Intel Xeon).", "HSE06 levels in VASP, 4 runs (97 to 102 atoms): 97 to 142 s each on 16 vCPUs (AMD EPYC, Intel Xeon).", "r²SCAN optical spectrum in VASP, 4 runs (97 to 102 atoms): 337 to 486 s each on 16 vCPUs (AMD EPYC, Intel Xeon)."]}